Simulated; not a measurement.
{"formula": "CuHf2F11", "space_group": "C2/c", "property": "band gap", "method": {"name": "HSE06, without phonons or spin–orbit coupling, but for the values that name the coupling", "program": "dft", "known_error": "In our tests on 44 magnetic insulators of 3d metals, HSE06 missed the measured gap, mostly an edge of absorption, by 0.7 eV on average, and was usually too wide."}, "notes": ["Excitations within a partly filled d shell can absorb light far below this gap.", "That is with the moments along c, and is only an estimate, since a magnet's band edges may be other states in the two methods.", "The remaining notes are on the crystal's structure and ground state.", "r²SCAN can choose the wrong magnetic order, or give one to a crystal that really has none."], "caution": "The crystal's structure or ground state is in some doubt; see the notes after the results.", "structure": {"cell": {"a": 12.851, "b": 8.015, "c": 9.445, "beta": 131.72}, "sites": [["Cu", "4e", 0, 0.1536, 0.25], ["Hf", "8f", 0.2378, 0.347, 0.1918], ["F", "4c", 0.25, 0.25, 0], ["F", "8f", 0.0541, 0.3821, 0.959], ["F", "8f", 0.0998, 0.1513, 0.5106], ["F", "8f", 0.1116, 0.0228, 0.7816], ["F", "8f", 0.1286, 0.307, 0.287], ["F", "8f", 0.2296, 0.4046, 0.7542]], "relaxed_in": "r²SCAN", "starting_structure": "a calculated one from the Alexandria database"}, "values": {"band_gap_eV": 2.85, "gap_type": "direct", "valence_top_at": "Γ", "conduction_bottom_at": "Γ", "least_direct_gap_eV": 2.85, "band_gap_with_spin_orbit_eV": 2.85}, "ground_state": {"method": "r²SCAN", "program": "dft", "energy_above_hull_meV_per_atom": 75, "band_gap_eV": 1.28, "band_gap_with_spin_orbit_eV": 1.28, "magnetic_order": "ferromagnetic", "kind_of_order_is_decided_in_this_method": false}, "notes_on_the_results": {"notes": ["Both edges belong to the minority spin.", "Spin–orbit coupling doesn't change the gap in r²SCAN on this structure, and so is taken not to change HSE06's.", "The remaining notes are on the crystal's structure and ground state.", "The magnetic order is undecided, since the lowest states are too close to rank with confidence.", "The gap depends on the order: in r²SCAN and on the same k-points, another state, with opposed spins and no net moment, has a gap that is 0.13 eV wider."]}, "run_times": {"this_property": ["HSE06 single point with band energies (28 atoms, 3×3×3 k-mesh, bands at 5 k-points, spin-polarised): 80 s on 16 vCPUs (AMD EPYC)."]}}